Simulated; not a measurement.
{"formula": "Sr2ZnP2", "space_group": "Ibam", "property": "point defect", "of": {"defect": "La on Sr's site"}, "method": {"name": "DD-RSH-CAM supercell at one k-point, with the atoms held where r²SCAN+rVV10 left them after a search in PBEsol, and corrected for its size", "program": "VASP 6.6.1, with our DFT code for the band gap and the permittivities, and pydefect 0.10.1 for the correction", "known_error": "Seventeen donors' levels were 0.19 eV from measured ones on average, but the six deeper than 0.1 eV were 0.4 off and the worst 1.7."}, "notes": ["Charges from +1 to −1 were calculated, in a supercell of 50 atoms whose images lie 11.6 Å apart. There, at one mean-value k-point, away from Γ, VASP relaxed ten defect structures with PBEsol, and then, with r²SCAN+rVV10, the best at each charge that the defect held. A relaxation stops, often at its first step in the second functional, once it is predicted to gain under 4 meV more in the first or 8 meV in the second, and that gain is counted. One that runs out of steps may have up to 50 meV left. The size correction (after Kumagai and Oba) uses a static permittivity of 14 to 21 by axis."], "caution": "Some of these results are doubtful; see the notes after them.", "values": {"stable_charges": null, "transition_levels": null}, "structure": {"cell": {"a": 6.443, "b": 12.456, "c": 6.173}, "sites": [["Sr", "8j", 0.1912, 0.3594, 0], ["Zn", "4a", 0, 0, 0.25], ["P", "8j", 0.2089, 0.1109, 0]], "relaxed_in": "r²SCAN+rVV10", "starting_structure": "a calculated one from the Open Quantum Materials Database"}, "ground_state": {"method": "r²SCAN+rVV10", "program": "our DFT code", "energy_above_hull_meV_per_atom": 0, "magnetic_order": "none"}, "notes_on_the_results": {"notes": ["VASP then ran DD-RSH-CAM on two of the defect's structures and on the perfect cell, with the atoms held. Those are the states that were stable in r²SCAN or might become so, with any other spin that lay lowest in PBEsol but that neither of the two could hold, and the hybrid hasn't tested any other charge. The valence-band top is the perfect cell's highest level, moved by r²SCAN's step from its k-point to the true top, and the gap of 1.6 eV is DD-RSH-CAM's by our DFT code. DD-RSH-CAM's share of exact exchange falls from 100% at short range to 13% at long range, which is the inverse of the crystal's electronic permittivity, and is half way between at 0.4 Å.", "Its levels in DD-RSH-CAM aren't settled, since at a charge of 0 a carrier has a wide orbital, which in so small a cell gains up to 0.2 eV too much by exchange with itself.", "Counting from the valence-band top, the study from r²SCAN+rVV10's energies, in HSE06's gap of 1.4 eV, has (+1/0) shallow, about 0.028 eV from the conduction-band bottom by a hydrogen-like model.", "These further numbers aren't settled. By DD-RSH-CAM's own states, at +1 and 0, (+1/0) lies 0.25 eV below the conduction-band bottom. The energy of so spread an electron depends on the cell. At its one k-point, the perfect crystal's lowest empty level lies 0.20 eV above the conduction-band bottom, and the electron gains up to 0.21 eV by exchange with itself.", "The remaining notes are on the crystal's structure and ground state.", "At its size, the gap in r²SCAN+rVV10 is typically 20 to 40% too narrow, by our tests, and can be under half the real one."]}, "run_times": {"this_property": ["Our DFT code, r²SCAN DFPT permittivity and Born charges with their ground state (10 atoms, 96 k-points, further k-points of its own for the field's response): 22 s on 16 vCPUs (AMD EPYC).", "Our DFT code, RPA@r²SCAN dielectric matrix at one q-point with its ground state (10 atoms, 4 k-points, 1,033 empty bands, 150 eV screening cutoff): 28 s on 16 vCPUs (Intel Xeon).", "Our DFT code, DD-RSH-CAM single point (10 atoms, 75 k-points): 58 s on 16 vCPUs (Intel Xeon).", "Our DFT code, DD-RSH-CAM's screened stand-in single point with band energies (10 atoms, 75 k-points, bands at 1 k-point): 54 s on 16 vCPUs (Intel Xeon).", "Our DFT code, r²SCAN single point, 2 runs (10 atoms): 10 s (36 k-points) and 14 s (147 k-points) on 4 vCPUs (AMD EPYC).", "Our DFT code, r²SCAN single point with band energies, 2 runs (10 atoms, 36 k-points): 8 s (bands at 8 k-points) and 21 s (bands at 63 k-points) on 4 vCPUs (AMD EPYC).", "Our DFT code, HSE06 single point with band energies (10 atoms, 75 k-points, bands at 1 k-point): 2.1 min on 16 vCPUs (Intel Xeon).", "Our DFT code, r²SCAN single point with band energies (10 atoms, 75 k-points, bands at 4 k-points): 10 s on 4 vCPUs (Intel Xeon).", "Our DFT code, r²SCAN DFPT Γ-point phonons, permittivity and Born charges with their ground state (10 atoms, 96 k-points, further k-points of its own for the field's response): 40 s on 16 vCPUs (Intel Xeon).", "pydefect, finite-size charge corrections, 10 runs: 1 to 2 s each on 4 vCPUs (AMD EPYC), summing to 11 s.", "Its runs, timed or not, include those on the perfect crystal, and the semilocal search for the defect's structures."]}}